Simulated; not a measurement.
{"formula": "In0.375Ga0.625Se", "space_group": "P-6m2", "property": "random alloy", "of": {"alloy": "In1-xGaxSe", "x": 0.625}, "method": {"name": "r²SCAN+rVV10 on a special quasirandom cell of 96 atoms, at 0 K and without the entropy of mixing; the gap is HSE06's without spin–orbit coupling, self-consistent on one k-point, plus what a dense mesh adds in the end members, and with degenerate band edges averaged", "program": "The DFT code, and icet 4.0 for the arrangement", "known_error": "In our tests on 150 semiconductors to which it gave 1 to 4 eV, HSE06 missed the measured gap by 0.3 eV on average, and was up to about 1 eV too narrow in ionic ones; in 15 alloys, mostly of tetrahedral semiconductors, its bowing was 0.2 eV off on average."}, "notes": ["The gap with spin–orbit coupling is HSE06's, less the 0.02 eV that the coupling takes from the end members' gaps in r²SCAN+rVV10, in proportion.", "The distances are means over each shared site's 4 nearest atoms.", "In is spread evenly over 2 kinds of site, though real atoms may prefer one.", "The formation energy is relative to α-Ga, fcc In and trigonal Se.", "Our list of phases has no other structure of this formula, so none was compared."], "values": {"band_gap_eV": 1.53, "band_gap_with_spin_orbit_eV": 1.51, "gap_type": "direct", "valence_top_at": "Γ", "conduction_bottom_at": "Γ", "gaps_to_the_conduction_edge_at_other_points_eV": {"L": 1.96}, "bowing_at_this_x_eV": 0.21, "end_members_gaps_in_this_structure_eV": {"InSe": 1.15, "GaSe": 1.84}, "mixing_energy_meV_per_atom": 12.3, "interaction_parameter_eV_per_shared_site": 0.105, "formation_energy_eV_per_atom": -0.656, "density_g_per_cm3": 5.21, "volume_Å3_per_atom": 26.41, "volume_above_vegards_law_percent": 0.4, "mean_nearest_neighbour_distances_Å": {"In–In": 2.75, "In–Ga": 2.6, "In–Se": 2.63, "Ga–Ga": 2.46, "Ga–Se": 2.47}}, "structure": {"cell": {"a": 3.853, "c": 16.435}, "sites": [[{"In": 0.375, "Ga": 0.625}, "2g", 0, 0, 0.0781], [{"In": 0.375, "Ga": 0.625}, "2h", "1/3", "2/3", 0.4219], ["Se", "2g", 0, 0, 0.3492], ["Se", "2i", "2/3", "1/3", 0.1509]], "relaxed_in": "r²SCAN+rVV10", "starting_structure": "one between the relaxed InSe and GaSe, both begun in the structure of InSe, which is a calculated one from the Materials Project"}, "ground_state": {"method": "r²SCAN+rVV10", "program": "dft", "energy_above_hull_meV_per_atom": 12}, "notes_on_the_results": {"notes": ["The structure is the supercell's average, in InSe's symmetry, and the atoms lie up to 0.24 Å from its sites. A learned potential took the relaxation's first steps, and DFT finished it."]}, "run_times": {"this_property": ["r²SCAN+rVV10 single point, 6 runs (8 atoms): from 9 s (72 k-points, spin-polarised) to 19 s (96 k-points) on 4 vCPUs (AMD EPYC), summing to 84 s.", "r²SCAN+rVV10 relaxation, 7 runs (8 atoms): from 7 s (72 k-points, 2 steps) to 17 s (72 k-points, 7 steps) on 4 vCPUs (AMD EPYC), summing to 88 s.", "r²SCAN+rVV10 relaxation, 3 runs: from 6 s (8 atoms, 300 k-points, 5 steps) to 3.7 min (96 atoms, 2×2×2 k-mesh, 6 steps) on 16 vCPUs (AMD EPYC), summing to 3.9 min.", "r²SCAN+rVV10 single point with band energies, 2 runs: 8 s (8 atoms, 128 k-points, bands at 78 k-points) and 35 s (96 atoms, 1 k-point, bands at 3 k-points) on 16 vCPUs (AMD EPYC).", "r²SCAN+rVV10 single point with band energies, 5 runs (8 atoms): from 7 s (128 k-points, bands at 3 k-points) to 15 s (72 k-points, bands at 56 k-points) on 4 vCPUs (AMD EPYC), summing to 53 s.", "The learned potential PET-MAD, first guess at the structure, which DFT may not use (8 atoms): 18 s on 4 vCPUs (AMD EPYC).", "The learned potential PET-MAD, relaxations of the shaken end members, with the choice of their supercell (96 atoms): 35 s on 4 vCPUs (AMD EPYC).", "HSE06 single point with band energies, 4 runs (8 atoms, bands at 3 k-points): from 22 s (12 k-points) to 40 s (98 k-points) on 16 vCPUs (AMD EPYC), summing to 1.9 min.", "icet and the learned potential PET-MAD, search for a special quasirandom structure, and its relaxation to start DFT from (96 atoms): 44 s on 4 vCPUs (AMD EPYC).", "r²SCAN+rVV10+SOC single point with band energies, 2 runs (8 atoms, 12 k-points, bands at 3 k-points): 22 to 29 s each on 4 vCPUs (AMD EPYC).", "HSE06 single point with unfolded bands (96 atoms, 1 k-point, bands at 2 k-points): 33 min on 32 vCPUs (AMD EPYC).", "Together these used 20 vCPU-hours.", "Its runs, timed or not, include those on its pure end members."]}}